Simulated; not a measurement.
{"formula": "LiMnTiF6", "space_group": "P321", "property": "a calculation that gave no result", "of": {"calculation": "magnetocrystalline anisotropy", "settings": {"functional": "r2SCAN", "self-consistent": false}}, "method": {"name": "magnetocrystalline anisotropy, for the crystal as relaxed in r²SCAN+U (U = 1.7 eV on Mn and 1.4 eV on Ti)", "program": "dft"}, "notes": ["The remaining notes are on the crystal's structure and ground state.", "In our tests on five chlorides and bromides, the gap in r²SCAN with a U was up to 1.5 eV too narrow. We have tested no fluoride, whose gap may be several eV too narrow.", "r²SCAN+U can choose the wrong magnetic order, or give one to a crystal that really has none."], "caution": "The crystal's structure or ground state is in some doubt; see the notes after the results.", "structure": {"cell": {"a": 8.721, "c": 4.733}, "sites": [["Li", "1a", 0, 0, 0], ["Li", "2d", "1/3", "2/3", 0.4964], ["Mn", "3e", 0.641, 0, 0], ["Ti", "3f", 0.3099, 0, 0.5], ["F", "6g", 0.1114, 0.5298, 0.7314], ["F", "6g", 0.1114, 0.2223, 0.7654], ["F", "6g", 0.2256, 0.4404, 0.2782]], "relaxed_in": "r²SCAN+U (U = 1.7 eV on Mn and 1.4 eV on Ti)", "starting_structure": "a calculated one from the Materials Project"}, "ground_state": {"method": "r²SCAN+U", "program": "dft", "energy_above_hull_meV_per_atom": 0, "magnetic_order": "ferrimagnetic", "kind_of_order_is_decided_in_this_method": false}, "notes_on_the_results": {"notes": ["The anisotropy is not settled, since the spins' response to spin–orbit coupling comes out unstable. An unstable response may be the method's fault, or the calculated collinear order may be no minimum.", "The remaining notes are on the crystal's structure and ground state.", "The magnetic order is undecided, since the lowest states are too close to rank with confidence."]}, "run_times": {"this_calculation": ["r²SCAN single point with force-theorem magnetic anisotropy, stopped by an error, 3 runs (27 atoms, 36 k-points, spin-polarised): 62 to 85 s each on 16 vCPUs (AMD EPYC), summing to 3.5 min."]}}